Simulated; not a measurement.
{"formula": "ScZr2Sn2", "space_group": "P4/mbm", "property": "optical response and colour of a metal", "method": {"name": "r²SCAN", "program": "dft", "known_error": "In our tests on 21 metals, its reflectance near 633 nm missed the measured one by 4 percentage points in the median, but by 19 to 28 in copper, TiN and AuAl₂, and in an earlier test by 38 in VN."}, "notes": ["The spectrum is that of independent particles, without local fields or spin–orbit coupling. The free electrons' damping isn't calculated, but taken as 0.1 eV. The transitions between bands are smeared by 0.1 eV, and their lifetimes, which would smooth peaks and dips, are left out.", "A reflectance is a flat surface's at normal incidence, and the colour is that of its mirror reflection in daylight. They and ε are means over polarisations. The film is free-standing and has that mean ε, and the sunlight is AM1.5G. The sphere is far smaller than the wavelength, and a value for a range is a mean over photon energy.", "These are the figures of the magnetic order that is given, and can change much with that order. The plasma energy and colour can be far off if the moments are false.", "The lowest plasmon is taken as the first energy at which ε₁ rises through zero with an ε₂ under 2, or under 5 if that zero is sharp. The strongest peak of energy loss can lie far higher. Over 8 eV ε₁ often grazes zero, so the plasmon can be many eV wide, and another zero could have counted. Its energy hasn't been tested against measurement."], "caution": "The crystal's structure or ground state is in some doubt; see the notes after the results.", "structure": {"cell": {"a": 7.647, "c": 3.955}, "sites": [["Sc", "2a", 0, 0, 0], ["Zr", "4h", 0.1625, 0.6625, 0.5], ["Sn", "4g", 0.3615, 0.8615, 0]], "relaxed_in": "r²SCAN", "starting_structure": "a calculated one from the Alexandria database"}, "values": {"unscreened_plasma_energy_of_free_electrons_eV": 2.08, "least_unscreened_plasma_energy_over_polarisations_eV": 1.72, "polarisation_of_plasmon_and_onset": "along c", "lowest_plasmon_eV": 15.43, "interband_onset_eV": null, "reflectance_percent": {"450 nm": 44, "550 nm": 47, "633 nm": 47, "650 nm": 48}, "permittivity_at_633_nm": {"ε1": 4.0, "ε2": 17}, "interband_ε2": {"0.5 eV": 54, "0.75 eV": 35, "1 eV": 31, "1.25 eV": 29, "1.5 eV": 17, "2 eV": 17, "3 eV": 12, "5 eV": 9.3}, "colour_CIELAB": {"L*": 74, "a*": -1, "b*": 3, "C*": 3}, "sunlight_absorbed_by_an_opaque_piece_percent": 49, "daylight_through_a_10_nm_film_percent": 27, "width_of_hyperbolic_range_eV": 0.0, "absorption_of_a_small_sphere_in_water_um2_per_um3": {"400 to 700 nm": 15, "700 to 1350 nm": 5.6}, "mean_interband_ε2_from_800_to_2500_nm": 32}, "ground_state": {"method": "r²SCAN", "program": "dft", "energy_above_hull_meV_per_atom": 92, "magnetic_order": "antiferromagnetic", "kind_of_order_is_decided_in_this_method": false}, "notes_on_the_results": {"notes": ["The free electrons' plasma energy is 2.08 eV (1.7 across c and 2.6 along c). The plasmon is given for light polarised along c, where the crystal conducts best. That polarisation's ε₁ first rises through zero at 0.45 eV, but with an ε₂ of 42 that is too damped to count as a plasmon. The lowest zero that is sharp, or has little loss, is the plasmon at 15.43 eV.", "Up to 8 eV, the mean ε₂ of the transitions between bands has a local peak of 12 at 5.8 eV. For light polarised along c, the ε₂ of the transitions between bands is already over 1 at 0.3 eV, the lowest energy that is looked at, so no onset is given. A clear window, in which it stays under 1 just above the plasmon, is looked for only where the plasmon lies under 5 eV.", "At 633 nm, depending on the polarisation, it reflects 47% across c and 49% along c, a contrast of 3 points by the unrounded values.", "The absorption of a small sphere of it in water has no strong, clear peak between 0.5 and 5 eV, but rises to 44 μm² per μm³ by 5 eV. The sphere's plasmon needs ε₁ near −3.5 and a small ε₂.", "From 4.51 eV to 5.01 eV, ε₁ is negative for one polarisation and positive for another, and that is the widest of several such stretches. But to count as hyperbolic it has to be larger in size than ε₂ in both, and no such range is 0.05 eV wide. Within that stretch it comes nearest at 4.76 eV, where ε is 2.2 + 8.5i across c and −2.1 + 9.7i along c.", "The remaining notes are on the crystal's structure and ground state.", "The magnetic order is undecided, since the lowest states are too close to rank with confidence. DFT often gives a metal weak moments that the real one lacks, so this one's may not be real."]}, "run_times": {"this_property": ["r²SCAN single point with independent-particle optics (10 atoms, 400 k-points, 200-point k-mesh for the optics, 159 bands, k·p interpolation between the k-points, spin-polarised): 36 s on 16 vCPUs (AMD EPYC)."]}}